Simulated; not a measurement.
{"formula": "Nd2CuO4", "space_group": "I4/mmm", "property": "the electronic and static permittivities, Born charges and optical vibrations at Γ", "method": {"name": "the dielectric response, starting from the crystal as relaxed in HSE06", "program": "our DFT code", "run_in": "HSE06", "as_run": ["Our DFT code calculated the response to a field and the vibrations at Γ by perturbation theory in HSE06, for the relaxed crystal, in its magnetic order and averaged over that order's domains. The force constants come from a coarser k-mesh than usual, on which soft polar vibrations come out too soft."], "by_quantity": ["birefringence: HSE06, of the electrons alone, at long wavelengths; in size", "refractive index: HSE06, of the electrons alone, at long wavelengths"], "in_general": "Perturbation theory gives the electronic permittivity and, except in most magnets, the Born charges. Where it can't take the ground state's functional, another stands in. Harmonic vibrations give the ions' part. Against measurements, r²SCAN's electronic permittivity was typically 5% off (HSE06's 2%), at worst 31% high or 66% low, and the top frequency 3%. Across 120 crystals, r²SCAN's static permittivity was typically 4% off below 20, and 21% above. Our DFT code gives the electrons' response and force constants. A repeat uses VASP. Our own scripts take slopes where runs give only forces or Berry phases, impose symmetry and sum rules, find the modes, and apply Gonze and Lee's formulas.", "caveats": ["Our PAW files hold the 4f electrons of Nd in the core, as those of a trivalent ion, so its 4f moments and levels are left out unless a method treats that shell by name."]}, "caution": "Some of these results are doubtful; see the notes after them.", "structure": {"cell": {"a": 3.95, "c": 12.23}, "sites": [["Nd", "4e", 0, 0, 0.3508], ["Cu", "2a", 0, 0, 0], ["O", "4c", 0, 0.5, 0], ["O", "4d", 0, 0.5, 0.25]], "relaxed_in": "HSE06", "starting_structure": "a measured one from the Crystallography Open Database"}, "values": {"electronic_permittivity": 4.72, "static_permittivity": 16.7, "refractive_index": 2.172, "birefringence": 0.272, "lowest_optical_vibration_at_Γ_in_cm⁻¹": 120, "highest_vibration_at_Γ_without_the_longitudinal_shift_in_cm⁻¹": 521, "highest_vibration_at_Γ_with_the_longitudinal_shift_in_cm⁻¹": 614}, "notes_on_the_results": {"notes": ["Our DFT code calculated the response to a field and the vibrations at Γ by perturbation theory in HSE06, for the relaxed crystal, in its magnetic order and averaged over that order's domains. The force constants come from a coarser k-mesh than usual, on which soft polar vibrations come out too soft.", "Electronic permittivity ε∞, with the ions held: 5.10 in the plane of a and b and 3.95 along c, with a mean of 4.72. Well below the gap and above the vibrations, the mean gives a refractive index of 2.172, and the birefringence is 0.272, with the lower index for a field along c.", "Born charges in e, as means over directions: Nd +3.95, Cu +2.03 (principal values +0.68, +2.71 and +2.71), O1 −2.38 (principal values −3.02, −2.17 and −1.94), O2 −2.59 (principal values −2.76, −2.76 and −2.26).", "Static permittivity, with the ions free and the cell held: 18.2 in the plane of a and b and 13.8 along c, with a mean of 16.7. Of the 12.0 that the ions add to the mean, 4.46 comes from the vibration at 294 cm⁻¹ (kinetic energy 78% O and 21% Cu), 2.53 from that at 120 cm⁻¹ (51% Cu, 28% O and 22% Nd) and 2.43 from that at 272 cm⁻¹ (82% O and 12% Cu). The polar vibrations' mean frequency, weighted by what each adds and taken over inverse squares, is 197 cm⁻¹.", "Optical vibrations at Γ, without the longitudinal shift, in cm⁻¹: 120* (×2), 125 (×2), 136*, 232, 269, 272*, 294* (×2), 348, 363* (×2), 497* (×2), 512 (×2), 521*. Those marked * are infrared-active. The lowest one's kinetic energy is 51% Cu, 28% O and 22% Nd, and the highest one's 97% O. With the field that a long polar wave brings, the highest frequency in any direction is 614 cm⁻¹, and that vibration's kinetic energy is 85% O."]}, "run_times": {"this_calculation": ["Our DFT code, HSE06 DFPT Γ-point phonons with their ground state (14 atoms, 3×3×3 k-mesh, spin-polarised): 27 min on 16 vCPUs (Intel Xeon).", "Our DFT code, HSE06 single point (14 atoms, 48 k-points, spin-polarised): 2.0 min on 16 vCPUs (AMD EPYC).", "Our DFT code, HSE06 DFPT permittivity and Born charges with their ground state (14 atoms, 48 k-points, spin-polarised): 7.8 min on 32 vCPUs (AMD EPYC).", "Together these used 12 vCPU-hours."]}}